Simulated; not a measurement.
{"formula": "LiSeF5", "space_group": "Cc", "property": "point defect", "of": {"defect": "interstitial Cu"}, "method": {"name": "r²SCAN supercell at one k-point, searched from several starting structures in PBEsol, corrected for its size, and set against HSE06's band edges", "program": "VASP 6.6.1, with our DFT code for the band edges and the permittivity, and pydefect 0.10.1 for the correction", "known_error": "Twenty-nine levels of Ti to Cu, nearly all in tetrahedral semiconductors, were 0.2 eV from measured ones on average, but both in gaps of over 3.5 eV were 0.8 too high; formation energies were 0.5 eV off for Schottky and Frenkel pairs, nearly all in halides, and a like calculation of neutral oxygen vacancies was 0.8 eV off."}, "notes": ["Charges from +3 to −1 were calculated, in a supercell of 70 atoms whose images lie 9.8 Å apart. There, at one mean-value k-point, away from Γ, VASP relaxed eleven defect structures with PBEsol, and then, with r²SCAN, the best at each charge that the defect held. A relaxation stops, often at its first step in the second functional, once it is predicted to gain under 4 meV more in the first or 8 meV in the second, and that gain is counted. One that runs out of steps may have up to 50 meV left. The size correction (after Kumagai and Oba) uses a static permittivity of 3.4 to 6.6 by axis.", "Each charge's spin was chosen at a k-point that splits degenerate levels, and in PBEsol unless another came close there, so a higher one may be the true one. Only its likeliest places were calculated, so a lower one may have been missed. Only the nearest neighbours are listed, so longer bonds may be left out.", "The remaining notes are on the crystal's structure and ground state.", "The gap of a halide in r²SCAN is typically 25 to 35% too narrow, by our tests."], "caution": "Some of these results are doubtful; see the notes after them.", "values": {"stable_charges": null, "transition_levels": null, "formation_energy_with_fermi_level_at_valence_band_top_eV": null, "formation_energy_with_fermi_level_in_mid_gap_eV": null}, "structure": {"cell": {"a": 8.837, "b": 6.774, "c": 7.077, "beta": 112.14}, "sites": [["Li", "4a", 0, 0.156, 0], ["Se", "4a", 0.224, 0.2759, 0.724], ["F", "4a", 0.0928, 0.3332, 0.8723], ["F", "4a", 0.1459, 0.0149, 0.6926], ["F", "4a", 0.3274, 0.4807, 0.3039], ["F", "4a", 0.3883, 0.2027, 0.6329], ["F", "4a", 0.3586, 0.1935, 0.9544]], "relaxed_in": "r²SCAN", "starting_structure": "a calculated one from the Alexandria database"}, "ground_state": {"method": "r²SCAN", "program": "our DFT code", "energy_above_hull_meV_per_atom": 14, "magnetic_order": "none"}, "notes_on_the_results": {"notes": ["The band edges are HSE06's, by our DFT code, 7.2 eV apart. Aligned by the mean electrostatic potential, HSE06's valence-band top lies 0.70 eV below r²SCAN's, and its conduction-band bottom 0.48 eV above r²SCAN's, whose gap is 5.97 eV with the supercell's settings. Unless it is said below, a deep level stays put while those edges move, so its depth changes by that edge's shift.", "The defect's levels aren't settled, since at a charge of +3 and −1 the whole cell rearranged. Started from the same rearrangement, the perfect supercell gains nothing that matters in PBEsol, so the rearrangement is the defect's own, and reaches too far for this cell.", "The study goes on without counting those runs of the defect, so none of the numbers below is settled. That leaves no calculated state at a charge of −1, though one there may be stable. It may lie far lower, so any formation energy below may be far too high, and any charge beyond those that were calculated is a guess. As the Fermi level rises through the gap, the defect's charge goes from +2 to +1, then 0. (+2/+1) lies 2.49 eV above the valence-band top and 4.67 eV below the conduction-band bottom. (+1/0) lies 3.40 eV above the valence-band top and 3.75 eV below the conduction-band bottom.", "At a charge of +1, it has 4 F at 1.96 to 2.25 Å. At a charge of 0, with one unpaired electron and 79% of the atoms' spin on one Cu and one Se, it has 3 F at 1.88 to 2.20 Å, and one F atom has moved 1.6 Å away from it. At a charge of +2, with one unpaired electron and 77% of the atoms' spin on one Cu, it has 4 F at 1.88 to 2.00 Å, and 2 F atoms have moved 0.6 to 0.7 Å towards it.", "Formation energy, not settled: 2.18 eV with the Fermi level in mid-gap (−3.71 eV at the valence-band top and 2.18 eV at the conduction-band bottom), under the conditions of growth that favour the defect most, with a chemical potential, counted from the element at 0 K, of −0.99 eV for Cu, in equilibrium with elemental Se, solid SeF₄ from the Materials Project and solid CuF₂ from the Materials Project. Where the energy is below zero, the defect would form until it had moved the Fermi level. These energies put the crystal 14 meV per atom above its competing phases of other formulas, which is within the functional's error, so it is taken as level with them, which narrows the chemical potentials' range or fixes them.", "At a charge of +1 the defect can capture an electron from the conduction-band bottom, which frees 3.75 eV. Its luminescence isn't settled, since its levels aren't, so these numbers are only for information. The atoms then rearrange, by 17.8 amu^½ Å in mass-weighted distance, and give 3.12 eV to phonons, so the emission peaks at 0.64 eV. Of that relaxation, 0.40 eV is the correction for the cell's size, mostly for the ions' polarisation beyond it. The motion and its forces are only those within the cell. An atom moves by 1.5 Å or more, so that distance is too long if a like site lies nearer. By the forces that set off that motion, the phonons' mean energy is 22 meV, and so the Huang–Rhys factor is 144. That makes the band 0.61 eV wide at half its height in the cold, and 0.97 eV at 300 K. The two states' parabolas cross 0.03 eV up, which is the classical barrier to capture without light. Any error in HSE06's gap passes into these energies.", "At a charge of +3 and −1 at least one starting structure didn't settle, or rearranged the whole cell, and is left out. Where Cu has a partly filled d or f shell, its levels are less sure, since r²SCAN misplaces such a shell.", "These further numbers aren't settled. A state at a charge of −1 isn't counted, since the whole cell rearranged. If it is counted, then by r²SCAN's own states, at +3, +2, +1, 0 and −1, (0/−1) lies 2.74 eV below the conduction-band bottom.", "The remaining notes are on the crystal's structure and ground state.", "The crystal's relaxation moved far from the starting structure."]}, "run_times": {"this_property": ["Our DFT code, r²SCAN single point (14 atoms, 48 k-points): 17 s on 4 vCPUs (Intel Xeon).", "Our DFT code, HSE06 single point with band energies (14 atoms, 30 k-points, bands at 4 k-points): 98 s on 16 vCPUs (Intel Xeon).", "Our DFT code, r²SCAN single point with band energies (14 atoms, 128 k-points, bands at 4 k-points): 28 s on 4 vCPUs (Intel Xeon).", "Our DFT code, r²SCAN DFPT Γ-point phonons, permittivity and Born charges with their ground state (14 atoms, 48 k-points, further k-points of its own for the field's response): 36 s on 16 vCPUs (Intel Xeon).", "pydefect, finite-size charge corrections, 14 runs: 2 to 3 s each on 4 vCPUs (AMD EPYC), summing to 30 s.", "Its runs, timed or not, include those on the perfect crystal, and any on an element, but not those behind its hull of competing phases."]}}